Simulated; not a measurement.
{"formula": "YCoGa", "space_group": "C2/m", "property": "relaxed structure and formation energy", "method": {"name": "r²SCAN", "program": "dft", "known_error": "On magnetic metals in our tests, it missed measured formation enthalpies by 0.08 eV per atom and volumes by 2% on average. Its competing phases and elements may have used any of our builds. Put on one zero, their energies agreed within 0.13 meV per atom in nine of ten, but about one magnetic run in fifty ended in another state."}, "notes": ["A learned potential took the relaxation's first steps, and DFT finished it. No distortion of lower symmetry was looked for, except any that an order of spins or orbitals brings, so the crystal may be unstable against one.", "The hull is built from a list of measured and predicted phases of these elements, in the same method. Most of those were relaxed by a learned potential and then loosely by DFT, which in a few left the potential's cell as it was.", "In our tests the cohesive energies of 22 transition metals missed by 0.4 eV per atom on average, and a compound carries its elements' errors in proportion.", "The states at the Fermi level are averaged over about 0.1 eV.", "The formation energy is relative to hcp Y (ferromagnetic in r²SCAN, unlike the real metal; the moments lower that metal by about 40 meV per Y atom), ferromagnetic fcc Co (lower in r²SCAN than its usual form) and α-Ga.", "r²SCAN puts the magnetic metals Cr, Fe and Co too low in energy beside many of their compounds, so one that has been made can seem unstable, most of all where that element is among its competing phases. In our tests, the formation energies of CoSb, Co₂P, Zr₂Co, HfCo₂, FeGe, FeSi and Cr₃Si lay about 0.1 to 0.2 eV per atom above measured ones, but those of Pt's alloys with Cr or Fe (CrPt₃, FePt, FePt₃ and Fe₃Pt) lay about as far below.", "r²SCAN can give a metal moments that are too large, or that the real one lacks, and can choose the wrong order."], "values": {"formation_energy_eV_per_atom": -0.415, "energy_above_hull_meV_per_atom": 94, "cohesive_energy_eV_per_atom": 4.31, "band_gap_eV": 0.0, "states_at_fermi_level_per_eV_per_atom": 0.59, "unenhanced_sommerfeld_coefficient_mJ_per_K2_per_mol_of_atoms": 1.4, "density_g_per_cm3": 6.41, "volume_Å3_per_atom": 18.78, "magnetic_order": "antiferromagnetic", "kind_of_order_is_decided_in_this_method": true, "net_moment_μB_per_formula_unit": 0.0, "dimensions_of_bonding": 3, "is_polar": false, "nearest_neighbours_Å": {"Co–Co": 2.34, "Co–Ga": 2.44, "Y–Co": 2.63}, "neighbours": {"Y": "4 Co (1 at 2.63, 1 at 2.77 and 2 at 3.21 Å), 6 Ga (2 at 3.07, 2 at 3.17 and 2 at 3.24 Å) and 2 Y at 3.59 and 3.61 Å", "Co": "2 Co at 2.34 Å, 3 Ga (1 at 2.44 and 2 at 2.45 Å) and 4 Y (1 at 2.63, 1 at 2.77 and 2 at 3.21 Å)", "Ga": "3 Co (1 at 2.44 and 2 at 2.45 Å), 6 Y (2 at 3.07, 2 at 3.17 and 2 at 3.24 Å) and 2 Ga at 3.13 and 3.25 Å"}, "lowest_mixture_of_other_formulas": [{"formula": "YGa", "space_group": "Cmcm", "share_of_atoms": 0.667, "formation_energy_eV_per_atom": -0.764, "structure_is_from": "the Materials Project"}, {"formula": "Co", "share_of_atoms": 0.333}], "energy_above_that_mixture_meV_per_atom": 94}, "structure": {"cell": {"a": 11.682, "b": 4.035, "c": 4.943, "beta": 104.69}, "sites": [["Y", "4i", 0.1156, 0, 0.3207], ["Co", "4i", 0.2121, 0, 0.8935], ["Ga", "4i", 0.4108, 0, 0.2046]], "relaxed_in": "r²SCAN", "before_relaxation": {"source": "a calculated one from the Alexandria database", "space_group": "C2/m", "cell": {"a": 11.058, "b": 4.156, "c": 4.994, "beta": 103.15}, "sites": [["Y", "4i", 0.1209, 0, 0.3133], ["Co", "4i", 0.2077, 0, 0.8698], ["Ga", "4i", 0.4055, 0, 0.214]]}}, "notes_on_the_results": {"notes": ["Another structure of this formula, one from the Materials Project in space group Pnma, lies 42 meV per atom below the crystal. That structure has a formation energy of −0.457 eV per atom and 18.2 Å³ per atom, and is listed with 12 atoms in its primitive cell. On its own mesh of k-points, that structure's gap is zero in r²SCAN. The Materials Project or the COD lists a sample in that space group."]}, "run_times": {"relaxation_and_ground_state": ["The learned potential PET-OMat, first guess at the structure, which DFT may not use (6 atoms): 7 s on 4 vCPUs (Intel Xeon).", "r²SCAN single point, 8 runs (6 atoms): from 12 s (100 k-points, spin-polarised) to 29 s (315 k-points, spin-polarised, light settings) on 4 vCPUs (AMD EPYC), summing to 2.4 min.", "r²SCAN single point, 12 runs (spin-polarised): from 5 s (12 atoms, 144 k-points, light settings) to 20 s (12 atoms, 400 k-points) on 16 vCPUs (AMD EPYC), summing to 2.7 min.", "r²SCAN relaxation, 3 runs (spin-polarised): from 25 s (12 atoms, 180 k-points, 6 steps) to 43 s (12 atoms, 180 k-points, 7 steps) on 16 vCPUs (AMD EPYC), summing to 96 s.", "r²SCAN single point with band energies (12 atoms, 400 k-points, bands at 283 k-points, spin-polarised): 44 s on 16 vCPUs (AMD EPYC).", "Together these used 91 vCPU-minutes."]}}